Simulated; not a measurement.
{"material": "amorphous Hf₅₃Ti₂₅Si₂₂ oxide", "family": "amorphous high-κ oxides", "design": {"base": "Hf", "second": "Si", "second_percent": 22, "third": "Ti", "third_percent": 25, "fourth": null, "fourth_percent": 0, "nitrogen": 0}, "nominal_atomic_percent": {"Hf": 17.67, "O": 66.67, "Si": 7.33, "Ti": 8.33}, "method": "One cell of this glass, which learned potentials quenched from the melt and DFT then relaxed. One cell's values scatter about the glass's. Springs kept the hot anions from pairing. So fast a quench leaves more disorder than a real glass has, and the composition may really crystallise or unmix. VASP then calculated the cells in r²SCAN+rVV10 at one k-point, without spin. A cell counts as relaxed if no force is over 0.15 eV/Å. A learned potential proposes how the ions follow a strain or a field, and directions in which it slides are pinned. That can leave one cell's modulus a fifth too high. The moduli are Voigt's averages, an upper bound. Neighbours are counted within 1.32 times the cation's usual distance to its three nearest anions, and their means are over the cations. The mean bond length averages each kind of bond's median. The formation energy is from the elements' crystals and molecules, whose runs had their own cutoff and k-meshes, with no correction. The electrons' responses are plain r²SCAN's. The spectrum is of independent electrons on a finer mesh, with the empty bands raised by HSE06's shift. Tauc's line is fitted where α is 30,000 to 200,000 per cm, and no gap is given where it ends well below the cells' lowest transitions. The index is at 633 nm, from ε∞ in a finite field, with that spectrum's dispersion.", "check_against_measurements": {"summary": "Against measurements on dense films and bulk glasses of oxides and oxynitrides, this method's mean error, and its root-mean-square error in a change, were: density 1% low and 5% (45 cases); Young's modulus 18% low and 21% (29 cases); index 1% high and 3% (34 cases); dielectric constant κ 3% low and 37% (76 cases); Tauc gap 13% low and 23% (31 cases, and 1 with no value). Over amorphous materials of all sorts, they were 1% high and 2% for 50 bond lengths, and 1% high and 13% for 53 coordination numbers. No formation energy or thermal conductivity was compared.", "properties": {"density": {"bar": "met", "least_change_taken_as_resolved": "12%"}, "Young's modulus": {"bar": "missed, with an error in a change of 21% (23% among films), against a bar of 11% and 64% for predicting no change", "least_change_taken_as_resolved": "26%"}, "refractive index": {"bar": "missed, with an error in a change of 4.1% among films, against a bar of 3.5% and 19% for predicting no change", "least_change_taken_as_resolved": "7%"}, "dielectric constant κ": {"bar": "missed, with an error in a change of 37% (45% among films), against a bar of 15% and 90% for predicting no change", "least_change_taken_as_resolved": "57%"}, "Tauc gap": {"bar": "missed, with an error in a change of 23%, against a bar of 9% and 39% for predicting no change", "least_change_taken_as_resolved": "26%"}, "mean bond length": {"bar": "missed, with an error in a change of 2.7% among films, against a bar of 2% and 22% for predicting no change", "least_change_taken_as_resolved": "4%"}, "mean coordination number": {"bar": "missed, with an error in a change of 13% (15% among films), against a bar of 10% and 69% for predicting no change", "least_change_taken_as_resolved": "17%"}}}, "atoms_in_the_cell": {"Hf": 17, "O": 66, "Si": 8, "Ti": 8}, "density_g_per_cm3": 6.307, "youngs_modulus_gpa": 116.226, "mean_coordination": 5.545, "mean_bond_length_angstrom": 1.979, "formation_energy_ev_per_atom": -3.409, "bulk_modulus_gpa": 82.402, "shear_modulus_gpa": 45.942, "failures": [], "structure_from_the_learned_potential": {"cubic_cell_side_angstrom": 10.794, "positions_angstrom": {"Hf": [[10.283, 9.607, 1.221], [8.138, 8.958, 4.491], [8.484, 6.16, 7.013], [4.872, 2.083, 2.89], [10.132, 6.157, 1.587], [3.929, 3.243, 6.062], [3.684, 10.574, 4.863], [1.304, 0.658, 6.93], [6.787, 0.662, 5.966], [8.895, 0.878, 9.615], [0.901, 4.468, 6.582], [5.429, 0.559, 0.062], [7.947, 0.841, 2.301], [5.756, 8.82, 7.711], [7.185, 7.981, 1.721], [1.314, 8.503, 3.98], [6.751, 3.185, 8.003]], "O": [[10.709, 4.706, 2.728], [1.193, 8.255, 7.015], [8.476, 6.321, 9.156], [5.316, 4.416, 7.061], [1.769, 9.127, 9.864], [3.063, 2.46, 8.298], [6.919, 2.622, 2.907], [2.904, 1.477, 5.853], [0.262, 7.929, 2.314], [5.646, 9.055, 0.688], [2.447, 6.765, 3.929], [7.317, 9.488, 6.316], [4.333, 3.48, 4.177], [1.748, 10.108, 5.293], [4.451, 2.347, 0.944], [6.488, 6.644, 0.046], [7.391, 0.999, 0.059], [5.336, 0.884, 4.473], [9.596, 0.721, 1.163], [5.286, 6.371, 4.827], [9.453, 8.041, 7.599], [3.462, 8.962, 3.653], [9.073, 7.874, 0.536], [6.01, 6.436, 2.61], [8.007, 0.24, 4.319], [8.402, 6.934, 3.011], [10.241, 8.54, 5.061], [5.354, 1.927, 6.93], [9.775, 2.614, 9.758], [0.887, 0.753, 9.103], [0.831, 2.168, 2.598], [7.529, 4.79, 4.244], [0.52, 2.528, 7.278], [5.255, 2.143, 9.409], [5.505, 10.52, 8.917], [3.73, 7.174, 1.477], [0.779, 5.871, 0.231], [4.931, 10.299, 6.493], [8.592, 5.204, 0.731], [7.314, 8.867, 9.139], [2.192, 6.722, 8.926], [10.371, 10.422, 6.941], [6.835, 4.239, 9.709], [0.998, 4.536, 8.756], [7.408, 2.565, 5.558], [3.058, 0.833, 2.988], [4.36, 8.193, 9.265], [3.942, 7.831, 6.895], [5.965, 0.451, 2.014], [7.771, 1.308, 7.969], [3.424, 0.539, 10.143], [2.874, 4.949, 6.402], [0.763, 3.491, 4.862], [8.199, 4.306, 7.336], [0.662, 10.291, 2.978], [2.78, 10.392, 7.864], [3.281, 4.81, 10.21], [10.32, 5.784, 6.352], [1.392, 0.125, 0.833], [6.271, 6.833, 7.405], [1.809, 2.728, 10.66], [9.786, 9.836, 9.944], [9.268, 2.712, 3.616], [6.454, 8.673, 3.527], [8.531, 9.562, 2.339], [7.721, 7.037, 5.307]], "Si": [[10.529, 8.841, 6.666], [1.933, 10.712, 10.073], [0.029, 3.29, 3.457], [6.989, 6.295, 3.974], [1.537, 0.747, 2.382], [7.79, 3.232, 4.163], [7.597, 5.496, 10.307], [1.806, 5.479, 9.861]], "Ti": [[3.557, 2.976, 10.146], [4.26, 0.86, 8.111], [4.064, 7.203, 3.299], [0.676, 2.706, 9.233], [4.822, 7.562, 0.074], [2.542, 8.329, 8.282], [4.753, 6.182, 6.56], [8.864, 8.242, 9.423]]}}, "structure_relaxed_by_dft": {"cubic_cell_side_angstrom": 10.734, "positions_angstrom": {"Hf": [[10.238, 9.515, 1.269], [8.051, 8.879, 4.433], [8.431, 6.11, 6.992], [4.881, 2.136, 2.85], [10.062, 6.12, 1.654], [3.93, 3.258, 6.012], [3.665, 10.562, 4.816], [1.254, 0.724, 6.861], [6.764, 0.658, 5.927], [8.877, 0.789, 9.553], [0.912, 4.487, 6.562], [5.362, 0.538, 0.037], [7.859, 0.784, 2.237], [5.766, 8.786, 7.654], [7.109, 7.872, 1.686], [1.312, 8.444, 4.076], [6.738, 3.138, 7.969]], "O": [[10.725, 4.693, 2.775], [1.264, 8.168, 6.645], [8.43, 6.254, 9.141], [5.329, 4.39, 7.024], [1.744, 9.062, 9.734], [3.044, 2.491, 8.235], [6.96, 2.588, 2.912], [2.953, 1.482, 5.9], [0.251, 7.857, 2.394], [5.602, 9.0, 0.634], [2.461, 6.698, 3.94], [7.289, 9.416, 6.296], [4.332, 3.53, 4.131], [1.69, 10.211, 5.209], [4.421, 2.386, 0.91], [6.404, 6.592, 0.028], [7.346, 0.88, 0.042], [5.304, 0.943, 4.447], [9.55, 0.687, 1.156], [5.27, 6.315, 4.817], [9.515, 7.908, 7.6], [3.407, 8.905, 3.688], [9.016, 7.794, 0.572], [5.981, 6.308, 2.582], [7.933, 0.221, 4.273], [8.35, 6.912, 3.034], [10.094, 8.547, 5.012], [5.338, 1.928, 6.88], [9.641, 2.588, 9.735], [0.833, 0.785, 9.05], [0.85, 2.153, 2.567], [7.508, 4.748, 4.266], [0.446, 2.567, 7.253], [5.214, 2.112, 9.333], [5.433, 10.438, 8.849], [3.689, 7.175, 1.474], [0.744, 5.912, 0.238], [4.906, 10.251, 6.442], [8.5, 5.168, 0.804], [7.35, 8.846, 9.067], [2.031, 6.73, 8.754], [10.333, 10.317, 6.991], [6.774, 4.172, 9.69], [0.905, 4.551, 8.717], [7.405, 2.544, 5.579], [3.076, 0.847, 2.952], [4.266, 8.129, 9.164], [3.948, 7.825, 6.802], [5.873, 0.457, 1.997], [7.733, 1.249, 7.933], [3.375, 0.555, 10.044], [2.899, 4.975, 6.424], [0.973, 3.441, 4.861], [8.21, 4.259, 7.346], [0.685, 10.205, 2.959], [2.702, 10.338, 7.783], [3.23, 4.88, 10.089], [10.243, 5.736, 6.214], [1.39, 0.099, 0.812], [6.242, 6.783, 7.421], [1.793, 2.766, 10.589], [9.809, 9.716, 9.926], [9.333, 2.73, 3.754], [6.323, 8.56, 3.489], [8.427, 9.475, 2.312], [7.65, 6.996, 5.306]], "Si": [[10.482, 8.759, 6.602], [1.892, 10.647, 9.978], [0.137, 3.276, 3.496], [6.93, 6.232, 3.974], [1.55, 0.73, 2.356], [7.824, 3.199, 4.185], [7.535, 5.433, 10.285], [1.734, 5.522, 9.778]], "Ti": [[3.536, 3.026, 10.064], [4.209, 0.868, 8.017], [4.058, 7.165, 3.3], [0.593, 2.729, 9.213], [4.738, 7.519, 0.042], [2.532, 8.308, 8.13], [4.721, 6.14, 6.547], [8.873, 8.154, 9.402]]}}, "run_times": ["melt and quench on the learned potential PET-MAD-S 1.6 (with VASP's single points, to correct its pressure), 6 runs (99 to 102 atoms): 3,866 to 8,103 s each on 4 vCPUs (AMD EPYC, Intel Xeon).", "r²SCAN+rVV10 relaxation in VASP, 6 runs (99 to 102 atoms): 659 to 2,078 s each on 16 vCPUs (AMD EPYC, Intel Xeon).", "r²SCAN response to a field in VASP, 4 runs (99 to 102 atoms): 971 to 6,030 s each on 16 vCPUs (AMD EPYC, Intel Xeon).", "r²SCAN+rVV10 force constants in VASP, 4 runs (99 to 102 atoms): 666 to 1,015 s each on 16 vCPUs (AMD EPYC, Intel Xeon).", "r²SCAN+rVV10 elastic constants in VASP, 6 runs (99 to 102 atoms): 1,135 to 6,159 s each on 16 vCPUs (AMD EPYC, Intel Xeon).", "HSE06 levels in VASP, 4 runs (99 to 102 atoms): 161 to 210 s each on 16 vCPUs (AMD EPYC, Intel Xeon).", "r²SCAN optical spectrum in VASP, 4 runs (99 to 102 atoms): 485 to 842 s each on 16 vCPUs (AMD EPYC, Intel Xeon)."]}